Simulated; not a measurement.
{"formula": "Hf3Ru4Sb", "space_group": "R-3m", "property": "magnetic moments under pressure", "method": {"name": "r²SCAN, from cells of slightly less and more volume with the shape and atoms relaxed, at 0 K", "program": "dft", "known_error": "In our tests of r²SCAN on three strongly magnetic metals, the net moment's fall with pressure was within 12% of the measured one in two of them, but three times too small in YFe₂, and in 29 crystals whose d ln m/d ln V was 1 or more, another meta-GGA found no magnetic order in half, and typically differed by a factor of two in the rest."}, "notes": ["The values leave out spin–orbit coupling.", "The remaining notes are on the crystal's structure and ground state.", "The magnetic orders were compared without spin–orbit coupling, which is strong on Ru, and can change which is lowest."], "caution": "Some of these results are doubtful; see the notes after them.", "values": {"log_moment_slope_with_log_volume": 2.94, "hydrostatic_bulk_modulus_GPa": 201}, "structure": {"cell": {"a": 4.548, "c": 22.47}, "sites": [["Hf", "3a", 0, 0, 0], ["Hf", "6c", 0, 0, 0.2487], ["Ru", "6c", 0, 0, 0.1225], ["Ru", "6c", 0, 0, 0.3737], ["Sb", "3b", 0, 0, 0.5]], "relaxed_in": "r²SCAN", "starting_structure": "a guess, made by putting other elements into another crystal's structure, and relaxing or resizing it with learned potentials"}, "ground_state": {"method": "r²SCAN", "program": "dft", "energy_above_hull_meV_per_atom": 37, "magnetic_order": "ferromagnetic"}, "notes_on_the_results": {"notes": ["With 2% less and more volume (steps of 0.02 in ln V), and the shape and atoms relaxed, in the same magnetic order, the pressure changes by +4.22 and −3.81 GPa, which is a bulk modulus of 201 GPa. Each 1% of volume changes a by 0.32% and c by 0.35%.", "The integral of the spin density's size, which is 0.20 μB per atom, changes by −5.67% when squeezed and by +6.11% when stretched, so d ln m/d ln V is 2.94. The net moment changes by −0.029 and +0.039 μB per formula unit.", "Its elastic constants didn't settle whether the structure is mechanically stable, and these results are for it with its symmetry kept.", "The remaining notes are on the crystal's structure and ground state.", "DFT often gives a metal weak moments that the real one lacks, so this one's may not be real."]}, "run_times": {"this_property": ["r²SCAN relaxation in a fixed cell, 5 runs (8 atoms, 864 k-points, spin-polarised): from 15 s (3 steps) to 61 s (4 steps) on 16 vCPUs, summing to 3.1 min."]}}